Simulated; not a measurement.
{"formula": "Ca6TeSe5", "space_group": "C2/m", "property": "relaxed structure and formation energy", "method": {"name": "r²SCAN+rVV10", "program": "dft", "known_error": "On compounds with a large volume per atom in our tests, it missed measured formation enthalpies by 0.06 eV per atom and volumes by 1.7% on average. Its competing phases and elements may have used one too. Put on one zero, their energies agreed within 0.13 meV per atom in nine of ten, but about one magnetic run in fifty ended in another state."}, "notes": ["A learned potential took the relaxation's first steps, and DFT finished it. No distortion of lower symmetry was looked for, except any that an order of spins or orbitals brings, so the crystal may be unstable against one.", "The values with spin–orbit coupling rest on a further run, with no atom moved. All the others leave it out.", "The hull is built from a list of measured and predicted phases of these elements, in the same method. Most of those were relaxed by a learned potential and then loosely by DFT, which in a few left the potential's cell as it was.", "A label such as Ca1 counts that element's sites, in the structure's order.", "The formation energy is relative to fcc Ca, trigonal Te and trigonal Se.", "Our list of phases has no other structure of this formula, so none was compared.", "The gap in r²SCAN+rVV10 is typically 20 to 30% too narrow, by our tests.", "With spin–orbit coupling a gap in r²SCAN+rVV10 is usually too narrow, so it needn't be nearer the real one than the gap without."], "values": {"formation_energy_eV_per_atom": -2.253, "energy_above_hull_meV_per_atom": 16, "cohesive_energy_eV_per_atom": 4.69, "band_gap_eV": 2.27, "gap_is_direct": false, "least_direct_gap_eV": 2.88, "density_g_per_cm3": 3.94, "volume_Å3_per_atom": 26.79, "magnetic_order": "none", "formation_energy_with_spin_orbit_eV_per_atom": -2.25, "band_gap_with_spin_orbit_eV": 2.11, "least_direct_gap_with_spin_orbit_eV": 2.74, "dimensions_of_bonding": 3, "is_polar": false, "nearest_neighbours_Å": {"Ca–Se": 2.9, "Ca–Te": 3.08}, "neighbours": {"Ca1": "5 Se (1 at 2.90, 2 at 2.98 and 2 at 2.99 Å) and 1 Te at 3.08 Å [CaSe₅Te octahedron]", "Ca2": "5 Se (1 at 2.92, 2 at 2.98 and 2 at 3.01 Å) and 1 Te at 3.08 Å [CaSe₅Te octahedron]", "Te": "6 Ca at 3.08 Å", "Se1": "6 Ca (2 at 2.90 and 4 at 3.01 Å)", "Se2": "6 Ca at 2.98 Å", "Se3": "6 Ca (2 at 2.92, 2 at 2.99 and 2 at 3.01 Å)"}, "lowest_mixture_of_other_formulas": [{"formula": "CaSe", "space_group": "Fm-3m", "share_of_atoms": 0.833, "formation_energy_eV_per_atom": -2.337, "structure_is_from": "the Materials Project"}, {"formula": "CaTe", "space_group": "Fm-3m", "share_of_atoms": 0.167, "formation_energy_eV_per_atom": -1.927, "structure_is_from": "the Materials Project"}], "energy_above_that_mixture_meV_per_atom": 16}, "structure": {"cell": {"a": 7.333, "b": 12.696, "c": 7.328, "beta": 109.5}, "sites": [["Ca", "4i", 0.2591, 0, 0.7443], ["Ca", "8j", 0.2427, 0.3277, 0.7452], ["Te", "2a", 0, 0, 0], ["Se", "2d", 0, 0.5, 0.5], ["Se", "4g", 0, 0.3334, 0], ["Se", "4h", 0, 0.1649, 0.5]], "relaxed_in": "r²SCAN+rVV10", "before_relaxation": {"source": "a calculated one from the Alexandria database", "space_group": "C2/m", "cell": {"a": 7.398, "b": 12.81, "c": 7.393, "beta": 109.51}, "sites": [["Ca", "4i", 0.2593, 0, 0.7444], ["Ca", "8j", 0.2428, 0.3276, 0.7453], ["Te", "2a", 0, 0, 0], ["Se", "2d", 0, 0.5, 0.5], ["Se", "4g", 0, 0.3334, 0], ["Se", "4h", 0, 0.1651, 0.5]]}}, "notes_on_the_results": {"notes": ["Through its 1 Te and 5 Se, each Ca shares edges with 12 Ca, and corners with 6 Ca (Ca–Se/Te–Ca 176 to 180°).", "The relaxed crystal is itself among the listed phases, one from Alexandria.", "No moments survive from a start with parallel spins.", "The band gap is indirect, from Γ to the zone-boundary point k = (0.5, 0.5, −0.5). The least direct gap lies at the zone-boundary point k = (0, 1, 0). Here k is in the reciprocal axes of the conventional cell."]}, "run_times": {"relaxation_and_ground_state": ["The learned potential PET-MAD, first guess at the structure, which DFT may not use (12 atoms): 11 s on 4 vCPUs (Intel Xeon).", "r²SCAN+rVV10 single point, 2 runs (12 atoms, 3×3×3 k-mesh): 13 s and 15 s (spin-polarised) on 4 vCPUs (AMD EPYC).", "r²SCAN+rVV10 single point (12 atoms, 5×5×5 k-mesh): 9 s on 16 vCPUs (AMD EPYC).", "r²SCAN+rVV10 relaxation (12 atoms, 3×3×3 k-mesh, 5 steps): 10 s on 16 vCPUs (AMD EPYC).", "r²SCAN+rVV10 single point with band energies, 2 runs (12 atoms, 36 k-points): 7 s (bands at 33 k-points) and 16 s (bands at 84 k-points) on 16 vCPUs (AMD EPYC).", "r²SCAN+rVV10+SOC single point with band energies, 2 runs (12 atoms, 3×3×3 k-mesh): 14 s (with a search for the band edges over many further k-points) and 16 s (bands at 11 k-points) on 16 vCPUs (AMD EPYC).", "Together these used 22 vCPU-minutes."]}}